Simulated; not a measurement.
{"formula": "Cs2P3", "space_group": "Fddd", "property": "orbital make-up of the electronic states", "method": {"name": "r²SCAN+rVV10, with Löwdin's projections of the states", "program": "our DFT code", "known_error": "In our tests on 61 crystals, our DFT code and VASP agreed within 0.05 eV on a centre and 1 point on a share nine times in ten, but another choice of orbitals often changes a share by 10 to 60% of itself, and typically moves a centre by 0.1 eV, or by 0.3 for an early metal's d and 0.7 for a metal's p."}, "notes": ["Our DFT code projects the states on free atoms' orbitals, made orthogonal by Löwdin's method, and our own script averages over energy, so counts and shares are approximate.", "A shell's centre is the mean energy of the middle 80% of its filled states, over all its element's atoms, and its marks are the means around their 10% and 90% points. Its count includes its share of the bonds, so a formally empty shell has one too.", "Energies are from the valence-band top, and states are counted down to −17 eV. A shell may have gaps between its marks, so its centre is a mean and needn't be a level. Weight in a distant band can pull a mark far out, and the centre too.", "The shares of the highest filled and the lowest empty state are means over any states that are degenerate with them. Those within 0.3 eV can differ, since a flatter band nearby can outweigh that state.", "The rest of the states lies in shells that aren't named, such as most elements' outer s, or in no orbital, as between the atoms. At the lowest empty state it is so large that the named shells are a poor description. Most metals' empty p shells aren't projected on, so their neighbours' counts and shares take in part of that weight.", "The empty d shell of Cs isn't projected on, so the other atoms' shares take in part of that weight.", "These states are calculated without spin–orbit coupling, which would split Cs 5p.", "The remaining notes are on the crystal's structure and ground state.", "The gap in r²SCAN+rVV10 is typically 20 to 30% too narrow, by our tests."], "values": {"filled_shells": {"Cs 5p": {"electrons_per_atom": 6.0, "centre_eV": -9.23, "lower_mark_eV": -9.8, "upper_mark_eV": -8.7}, "P 3p": {"electrons_per_atom": 3.8, "centre_eV": -3.14, "lower_mark_eV": -8.8, "upper_mark_eV": -0.5}}, "shares_within_0.3_eV_of_the_valence_band_top_percent": {"P 3p": 90, "the rest": 10}, "shares_within_0.3_eV_of_the_conduction_band_bottom_percent": {"P 3p": 63, "the rest": 37}, "shares_of_the_highest_filled_state_percent": {"P 3p": 89, "the rest": 11}, "shares_of_the_lowest_empty_state_percent": {"P 3p": 44, "the rest": 56}}, "structure": {"origin_choice": 2, "cell": {"a": 8.71, "b": 16.038, "c": 20.124}, "sites": [["Cs", "16g", 0.125, 0.125, 0.253], ["Cs", "16g", 0.125, 0.125, 0.4829], ["P", "16f", 0.125, 0.4917, 0.125], ["P", "32h", 0.0898, 0.3079, 0.8767]], "relaxed_in": "r²SCAN+rVV10", "starting_structure": "a calculated one from the Open Quantum Materials Database"}, "ground_state": {"method": "r²SCAN+rVV10", "program": "our DFT code", "energy_above_hull_meV_per_atom": 0, "magnetic_order": "none"}, "notes_on_the_results": {"notes": ["The highest energy at which Cs 5p holds most of the states is −8.57 eV, and the next band begins 2.90 eV above that."]}, "run_times": {"this_property": ["Our DFT code, r²SCAN+rVV10 single point with density of states (20 atoms, 4×4×4 k-mesh, 8×8×8 k-mesh for the density of states): 2.0 min on 16 vCPUs (Intel Xeon)."]}}